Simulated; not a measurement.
{"step": "C2H5* → CH3CH* + H*", "face": "Mo(110)", "about": "Part of a network of reactions for the thermal atomic layer deposition of Mo on itself. The slab was cut from the crystal at rev-vdW-DF2's lattice (a = 3.149 Å), and is 6.7 Å thick, with its lowest 50% of atoms held. In rev-vdW-DF2's tests of this slab with Cl, CO and an adatom, a finer k-mesh than the energies' moved an energy of adsorption by up to 0.03 eV (1.5%), a wider cell (where the site was the same) by 0.02 eV (0.8%), and more held layers by 0.02 eV (0.9%), where the percentages are of those energies' mean size. ", "method": "Plane-wave PAW DFT in our DFT code. rev-vdW-DF2 made the structures and vibrations, from starts that learned potentials proposed, and r²SCAN+rVV10, optB88-vdW and RPBE are single points on those structures. optB88-vdW is close kin to rev-vdW-DF2, so their agreement shows little, and RPBE has no dispersion, so it binds large fragments too weakly. A star marks what is adsorbed. Each fragment is alone in its cell on a clean face, where a film that grows is crowded and rough. Energies are electronic, with no zero-point energy unless they say so. The slab is Mo64, with its lowest 32 atoms held, in a cell of 1.12 nm² by 22.5 Å, with a dipole correction. Its k-mesh is 2×2 shifted for structures and 3×3 for energies, which are extrapolated from a Gaussian smearing of 0.2 eV. Each energy had a search for lower electronic states. rev-vdW-DF2's also tested for a magnet, and the other methods have spin only where it found one. Wavenumbers are with the slab held still, so by the reduced mass the stretch of a bond to one of its atoms is too low, by up to about half where that atom is much the lighter. Reactants and products are each at their lowest found, and apart, from runs that aren't among those timed here. Atoms count as bonded within 1.22 times the sum of their covalent radii plus 0.1 Å, and hollows of different stacking aren't told apart.", "search": "The learned potential PET-MAD began 18 scans and 40 guesses with the bonds half made, and refined the lowest, which it also tried at 24 other places. Another learned potential climbed from 32 copies of the lowest tops. DFT tried 3 of the lowest paths, and a lower one may exist. Moves between sites and conformers are taken to be faster than the step. One calculator jumped between all these structures, which is the likely cause of any warning on its trajectory's energy.", "known_errors": ["Against 15 barriers of small molecules on Ru, Rh, Ir and NiAl, derived from measurements (three are those of functionals that match molecular beams, one of them RPBE), the mean absolute error was 0.41 eV (46% of the mean size) in rev-vdW-DF2, 0.50 (55%) in r²SCAN+rVV10, 0.35 (39%) in optB88-vdW and 0.16 (18%) in RPBE. On average rev-vdW-DF2 put the 7 from the gas 0.56 eV (77%) too low, the 5 splittings on the surface 0.29 eV (31%) too low and the 3 recombinations 0.28 eV (22%) too high. In rev-vdW-DF2, 29 differences between them of over 0.2 eV (0.87 on average) were 58% off, and 86% had the right sign. So rev-vdW-DF2 missed our pass mark (0.2 eV and 25%, with differences under 50% off and 85% right in sign). RPBE met it. Trends between faces are barely tested. No measured case had a halogen, a precursor or a large ligand, or was on Mo or a silicide.", "A random 162 steps were searched again on PET-MAD alone, about three times as hard and from another seed. In rev-vdW-DF2 its top was over 0.1 eV lower (about 14% of a typical barrier) in 24, and that much higher in 11. Only 10 of the lower ones were converged saddles that lead to the products, and those were at most 0.5 eV lower.", "As a test of the program alone, VASP made r²SCAN+rVV10 single points on the same structures for 1099 steps of smaller fragments without spin. Its barriers differed from our DFT code's by a mean 0.004 eV (0.6% of their mean size), and by at most 0.03."], "outcome": "The top is a saddle that was converged on DFT's forces, with a negative curvature along its mode. DFT relaxations from its two sides gave the structures before and after it. Those could stop at 0.05 eV/Å, so either may be a shelf and no true minimum.", "top_above_the_reactants_eV": {"rev-vdW-DF2": 0.59, "r²SCAN+rVV10": 0.63, "optB88-vdW": 0.63, "RPBE": 0.63, "range": "0.04 eV, 6% of their mean size (0.04 eV without RPBE)"}, "reaction_energy_eV": {"rev-vdW-DF2": -0.35, "r²SCAN+rVV10": -0.38, "optB88-vdW": -0.32, "RPBE": -0.28, "range": "0.10 eV, 30% of their mean size (0.06 eV without RPBE)", "signs": "agree"}, "rates": {"about": "By transition-state theory, at kT/h over the highest in free energy of the top and the two sides, with no tunnelling, diffusion or count of equivalent paths. Where two fragments meet, a constant is per site, and is to be multiplied by both coverages. The adsorbate's atoms vibrate harmonically on a rigid slab, with imaginary modes and those under 50 cm⁻¹ raised to that, which understates the entropy of what is loosely bound.", "°C": [200, 300, 400], "forward": {"rev-vdW-DF2_zero_point_change_to_the_top_eV": -0.16, "rev-vdW-DF2_prefactor_over_the_top_at_300_°C_per_s": "1.2e+13", "log10_rate_constant_per_s": {"rev-vdW-DF2": [8.4, 9.3, 9.9], "r²SCAN+rVV10": [7.9, 8.9, 9.6], "optB88-vdW": [8.0, 8.9, 9.6], "RPBE": [8.0, 9.0, 9.6], "range": [0.5, 0.4, 0.3], "range_without_RPBE": [0.5, 0.4, 0.3]}}, "backward": {"rev-vdW-DF2_zero_point_change_to_the_top_eV": -0.01, "rev-vdW-DF2_prefactor_over_the_top_at_300_°C_per_s": "1.7e+13", "log10_rate_constant_per_s": {"rev-vdW-DF2": [3.3, 5.1, 6.4], "r²SCAN+rVV10": [2.5, 4.5, 5.8], "optB88-vdW": [3.1, 5.0, 6.2], "RPBE": [3.6, 5.3, 6.6], "range": [1.1, 0.8, 0.8], "range_without_RPBE": [0.8, 0.6, 0.6]}}}, "in_rev-vdW-DF2": {"apart": {"C2H5*": "C to 3 Mo; H to 1 Mo (×3); C to 1 Mo", "CH3CH*": "C to 3 Mo; H to 1 Mo (×2); C to 1 Mo", "H*": "H to 3 Mo"}, "along_the_path": {"before": {"eV_against_the_top_on_the_structures_mesh": -0.58, "parting_C1–H3_Å": 1.14, "bonded": "C to 3 Mo; H to 1 Mo (×3); C to 1 Mo"}, "top": {"eV_against_the_top_on_the_structures_mesh": 0.0, "parting_C1–H3_Å": 1.62, "bonded": "C to 3 Mo; H to 1 Mo (×3); C to 1 Mo"}, "after": {"eV_against_the_top_on_the_structures_mesh": -0.84, "parting_C1–H3_Å": 2.8, "bonded": "C to 3 Mo; H to 1 Mo (×2); H to 3 Mo; C to 1 Mo"}}, "at_the_top": {"bonds_to_the_slab_Å": {"C1–Mo(s)": [2.19, 2.27, 2.32], "H2–Mo(s)": [2.1], "H3–Mo(s)": [1.82], "C4–Mo(s)": [2.59], "H7–Mo(s)": [2.14]}, "own_bonds_Å": {"C1–H2": 1.14, "C1–C4": 1.51, "C4–H5": 1.1, "C4–H6": 1.1, "C4–H7": 1.15}, "bader_charge_e": -0.76, "bader_charges_e": {"C1": -0.58, "H2": -0.01, "H3": -0.19, "C4": -0.01, "H5": 0.05, "H6": 0.04, "H7": -0.04}, "work_function_eV": {"clean": 4.84, "with_it": 4.37}, "d_band_centre_of_the_bonded_atoms_when_clean_eV": -0.21, "largest_move_of_a_slab_atom_Å": 0.11, "wavenumbers_cm-1": "1060i 141 151 249 269 319 414 470 888 958 980 1019 1205 1305 1379 1468 1579 2379 2510 2945 3011", "structure_Å": "C1 0.00 0.00 1.58; H2 0.09 -1.07 1.96; H3 1.61 0.06 1.65; C4 -0.73 0.81 2.62; H5 -0.07 1.51 3.16; H6 -1.30 0.19 3.33; H7 -1.50 1.53 2.15; Mo(s) 1.41 0.92 0.06; Mo(s) -0.39 -1.65 0.00; Mo(s) -1.32 0.94 0.11"}}, "run_times": ["a search for a fragment's poses with the learned potential PET-MAD (71 atoms): 98 s on 16 vCPUs (AMD EPYC).", "a search for a step's saddles with the learned potential PET-MAD (71 atoms): 636 s on 16 vCPUs (AMD EPYC).", "rev-vdW-DF2 search for a saddle and its ends in our DFT code, with the learned potential PET-MAD choosing the steps (71 atoms): 502 s on 16 vCPUs (AMD EPYC).", "rev-vdW-DF2 relaxation of a slab in our DFT code (64 atoms): 29 s on 16 vCPUs (AMD EPYC).", "rev-vdW-DF2 single point on a slab in our DFT code, with a search for lower electronic states, 3 runs (64 to 71 atoms): 19 to 244 s each on 16 vCPUs (AMD EPYC).", "r²SCAN+rVV10 single point on a slab in our DFT code, with a search for lower electronic states, 2 runs (64 to 71 atoms): 123 s each on 16 vCPUs (AMD EPYC).", "optB88-vdW single point on a slab in our DFT code, with a search for lower electronic states, 2 runs (64 to 71 atoms): 37 to 43 s each on 16 vCPUs (AMD EPYC).", "RPBE single point on a slab in our DFT code, with a search for lower electronic states, 2 runs (64 to 71 atoms): 32 to 35 s each on 16 vCPUs (AMD EPYC).", "searches for saddles and their ends with a learned potential, and not DFT (71 atoms): 12 s on one shared H100.", "rev-vdW-DF2 force constants of an adsorbate by finite differences in our DFT code, 2 runs (71 atoms): 212 to 278 s each on 16 vCPUs (AMD EPYC)."]}